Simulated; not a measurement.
{"series": "Se atoms through sheets with one chalcogen vacancy in the upper face", "what_changes": "the sheet", "about": "These values are gathered from the members' own records, and the series may have further members that aren't given here. A pair of members is compared in the methods that have both. The methods disagree on it if two put it in opposite orders, each by more than any stated margin, and it's otherwise too close to tell if one is within that margin. Signs are counted likewise. A percentage is null where the mean size is within the margin. Agreement between methods doesn't show that they're right.", "quantities": [{"quantity": "the barrier for one neutral atom to pass through, from where it lands on the upper face (0 where it falls into the opening; a low one can hide a deep trap, as it leaves out the energy to get away), in eV", "methods_and_checks": ["Plane-wave PAW DFT in VASP 6.6.1, on a neutral, free-standing sheet. r²SCAN+rVV10 (in TaS₂ and NbS₂, rev-vdW-DF2) relaxed the minima and paths, which the learned potential PET-MAD-S 1.6 proposed, and the other functionals are single points at its structures. Energies are static, with no zero-point terms. This kind missed its only measured barrier: r²SCAN+rVV10 gives 4.2 eV for H through flat graphene, four times the 1.0 eV that one lab infers for it (Sun et al., arXiv:1912.09220), perhaps of another process. H's binding to graphene is within 3% of a value inferred from its lifetime on graphite, and Si's bond in graphene's vacancy within 4% of its imaged length. Six of seven observed sites or moments are right. The exception is H on h-BN, which is seen on B in a thin film, and here rests unbonded. Nothing is checked for the chalcogenides, or for a barrier at a defect. The search can miss a lower path or minimum. Two random cases that were searched again, harder and from another seed, gave the same within 1 meV, which is too few to say how often. The cell's size is still untested for atoms. The other functionals are at the main one's lattice constant, so part of their spread is strain. In graphene and h-BN, RPBE gains about 0.8 eV for each Å by which the sheet's bonds lengthen in all, which can be most of a low barrier, and rev-vdW-DF2 a third of that. "], "members": [{"member": "monolayer 1H-MoS₂", "note": "In r²SCAN+rVV10 the top lies 2.4 eV over the free atom, so a landed atom leaves the sheet more easily than it passes, unless leaving has as high a barrier, which wasn't calculated. At the top of the path the guest has pulled one of the sheet's atoms from its place.", "r²SCAN+rVV10": 7.67, "HSE06+D3(BJ)": 7.62, "rev-vdW-DF2": 7.53, "RPBE+D3(0)": 7.39}, {"member": "monolayer 1H-WSe₂", "note": "In r²SCAN+rVV10 the top lies 1.5 eV over the free atom, so a landed atom leaves the sheet more easily than it passes, unless leaving has as high a barrier, which wasn't calculated. The guest is one of the sheet's own elements, so it can fill an empty site, or change places with one of the sheet's atoms. Only its own passage was searched, and such an exchange may be far easier, so no rate is given. On this very path the guest pushes a like atom out of the lower face, and the highest point that was calculated before that lies only 6.7 eV over the landing, in r²SCAN+rVV10 on the quicker settings. So the element probably gets through far more easily than the barrier suggests, which is only that for the same atom to come out.", "r²SCAN+rVV10": 7.12, "HSE06+D3(BJ)": 7.56, "rev-vdW-DF2": 6.67, "RPBE+D3(0)": 6.55}, {"member": "monolayer 1H-WS₂", "note": "In r²SCAN+rVV10 the top lies 3.0 eV over the free atom, so a landed atom leaves the sheet more easily than it passes, unless leaving has as high a barrier, which wasn't calculated. At the top of the path the guest has pulled one of the sheet's atoms from its place.", "r²SCAN+rVV10": 8.35, "HSE06+D3(BJ)": 8.65, "rev-vdW-DF2": 8.13, "RPBE+D3(0)": 8.08}], "agreement": {"margin": 0.1, "all methods": {"on_each_member's_sign": {"agree": 3, "disagree": 0}, "on_each_pair's_order": {"agree": 2, "disagree": 0, "too_close_to_tell": 1}}, "HSE06+D3(BJ) against r²SCAN+rVV10": {"on_each_member's_sign": {"agree": 3, "disagree": 0}, "on_each_pair's_order": {"agree": 2, "disagree": 0, "too_close_to_tell": 1}, "mean_difference": 0.23, "mean_absolute_difference_as_percent_of_the_mean_size": 3.4, "mean_absolute_difference_in_changes_between_members_as_percent_of_their_mean_size": 39.8}, "rev-vdW-DF2 against r²SCAN+rVV10": {"on_each_member's_sign": {"agree": 3, "disagree": 0}, "on_each_pair's_order": {"agree": 3, "disagree": 0}, "mean_difference": -0.27, "mean_absolute_difference_as_percent_of_the_mean_size": 3.5, "mean_absolute_difference_in_changes_between_members_as_percent_of_their_mean_size": 25.2}, "RPBE+D3(0) against r²SCAN+rVV10": {"on_each_member's_sign": {"agree": 3, "disagree": 0}, "on_each_pair's_order": {"agree": 3, "disagree": 0}, "mean_difference": -0.373, "mean_absolute_difference_as_percent_of_the_mean_size": 4.8, "mean_absolute_difference_in_changes_between_members_as_percent_of_their_mean_size": 24.4}}}, {"quantity": "the atom's binding energy in the deepest minimum that was found at the opening with the sheet's atoms in their places, from the free atom (positive where it binds), in eV", "methods_and_checks": ["Plane-wave PAW DFT in VASP 6.6.1, on a neutral, free-standing sheet. r²SCAN+rVV10 (in TaS₂ and NbS₂, rev-vdW-DF2) relaxed the minima and paths, which the learned potential PET-MAD-S 1.6 proposed, and the other functionals are single points at its structures. Energies are static, with no zero-point terms. This kind missed its only measured barrier: r²SCAN+rVV10 gives 4.2 eV for H through flat graphene, four times the 1.0 eV that one lab infers for it (Sun et al., arXiv:1912.09220), perhaps of another process. H's binding to graphene is within 3% of a value inferred from its lifetime on graphite, and Si's bond in graphene's vacancy within 4% of its imaged length. Six of seven observed sites or moments are right. The exception is H on h-BN, which is seen on B in a thin film, and here rests unbonded. Nothing is checked for the chalcogenides, or for a barrier at a defect. The search can miss a lower path or minimum. Two random cases that were searched again, harder and from another seed, gave the same within 1 meV, which is too few to say how often. The cell's size is still untested for atoms. The other functionals are at the main one's lattice constant, so part of their spread is strain. In graphene and h-BN, RPBE gains about 0.8 eV for each Å by which the sheet's bonds lengthen in all, which can be most of a low barrier, and rev-vdW-DF2 a third of that. "], "members": [{"member": "monolayer 1H-MoS₂", "note": "At the top of the path the guest has pulled one of the sheet's atoms from its place.", "r²SCAN+rVV10": 5.29, "HSE06+D3(BJ)": 5.85, "rev-vdW-DF2": 5.35, "RPBE+D3(0)": 4.93}, {"member": "monolayer 1H-WSe₂", "r²SCAN+rVV10": 5.58, "HSE06+D3(BJ)": 6.16, "rev-vdW-DF2": 5.6, "RPBE+D3(0)": 5.2}, {"member": "monolayer 1H-WS₂", "note": "At the top of the path the guest has pulled one of the sheet's atoms from its place.", "r²SCAN+rVV10": 5.32, "HSE06+D3(BJ)": 5.88, "rev-vdW-DF2": 5.37, "RPBE+D3(0)": 4.98}], "agreement": {"margin": 0.1, "all methods": {"on_each_member's_sign": {"agree": 3, "disagree": 0}, "on_each_pair's_order": {"agree": 2, "disagree": 0, "too_close_to_tell": 1}}, "HSE06+D3(BJ) against r²SCAN+rVV10": {"on_each_member's_sign": {"agree": 3, "disagree": 0}, "on_each_pair's_order": {"agree": 2, "disagree": 0, "too_close_to_tell": 1}, "mean_difference": 0.567, "mean_absolute_difference_as_percent_of_the_mean_size": 10.5, "mean_absolute_difference_in_changes_between_members_as_percent_of_their_mean_size": 6.9}, "rev-vdW-DF2 against r²SCAN+rVV10": {"on_each_member's_sign": {"agree": 3, "disagree": 0}, "on_each_pair's_order": {"agree": 2, "disagree": 0, "too_close_to_tell": 1}, "mean_difference": 0.0433, "mean_absolute_difference_as_percent_of_the_mean_size": 0.8, "mean_absolute_difference_in_changes_between_members_as_percent_of_their_mean_size": 13.8}, "RPBE+D3(0) against r²SCAN+rVV10": {"on_each_member's_sign": {"agree": 3, "disagree": 0}, "on_each_pair's_order": {"agree": 2, "disagree": 0, "too_close_to_tell": 1}, "mean_difference": -0.36, "mean_absolute_difference_as_percent_of_the_mean_size": 6.7, "mean_absolute_difference_in_changes_between_members_as_percent_of_their_mean_size": 13.8}}}]}